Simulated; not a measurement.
{"formula": "Na4MnNp3Se8", "space_group": "R-3m", "property": "Bader charges", "method": {"name": "r²SCAN+rVV10, with Bader's analysis of the density", "program": "our DFT code", "known_error": "In our tests on over 100 crystals, our DFT code's and VASP's mean charges of an element differed by 0.01 e in the median, and by about 0.3 e at most, in perchlorates, where our DFT code's match a calculation with all the electrons."}, "notes": ["A Bader charge is not an oxidation state: in a salt it's usually smaller, and in an alloy it also counts how the atoms share the space.", "Our own script averages the atoms' charges, and gives any maximum of the density on a bond between two like atoms of a non-metal or metalloid to those atoms.", "Electrons between the atoms, as in an electride, count as an atom's unless the density has a maximum there.", "The values leave out spin–orbit coupling.", "The remaining notes are on the crystal's structure and ground state.", "A partly filled 5f shell has several states in r²SCAN, and a calculation can end in one that is up to 0.1 eV per atom above the lowest, with another gap and another ranking of the magnetic orders.", "The ground state's moments on neptunium are the spins alone, without the orbital moments that spin–orbit coupling brings. The real moments on neptunium, and their order, may be quite different, or they may vanish.", "Without a U, r²SCAN+rVV10 can turn an insulating sulfide or selenide with moments into a metal, as r²SCAN did GaV₄S₈ in our tests, though most such metals had no gap in HSE06 either.", "r²SCAN+rVV10 can give a metal moments that are too large, or that the real one lacks, and can choose the wrong order."], "caution": "The crystal's structure or ground state is in some doubt; see the notes after the results.", "values": {"mean_charges_e": {"Na": 0.86, "Mn": 1.2, "Np": 1.83, "Se": -1.27}, "mean_basin_volumes_Å3": {"Na": 9.5, "Mn": 13.6, "Np": 21.1, "Se": 36.2}}, "structure": {"cell": {"a": 8.231, "c": 20.677}, "sites": [["Na", "3a", 0, 0, 0], ["Na", "9e", 0.5, 0, 0], ["Mn", "3b", 0, 0, 0.5], ["Np", "9d", 0.5, 0, 0.5], ["Se", "6c", 0, 0, 0.2466], ["Se", "18h", 0.1626, 0.8374, 0.5771]], "relaxed_in": "r²SCAN+rVV10", "starting_structure": "a calculated one from the Alexandria database"}, "ground_state": {"method": "r²SCAN+rVV10", "program": "our DFT code", "energy_above_hull_meV_per_atom": 3, "magnetic_order": "antiferromagnetic", "kind_of_order_is_decided_in_this_method": false}, "notes_on_the_results": {"notes": ["The remaining notes are on the crystal's structure and ground state.", "The magnetic order is undecided, since the lowest states are too close to rank with confidence.", "The ground state's Fermi level lies about 0.3 eV below a gap of about 0.8 eV, with 2 holes between them for every 32 atoms. r²SCAN puts the filled 5f levels of neptunium too high and the empty ones too low, which can close a gap."]}, "run_times": {"this_property": ["Our DFT code, r²SCAN+rVV10 single point with Bader charges, with its SCF unconverged (32 atoms, 256 k-points, spin-polarised): 66 min on 16 vCPUs (Intel Xeon).", "Our DFT code, r²SCAN+rVV10 single point with Bader charges, out of memory (32 atoms, 256 k-points, spin-polarised): 2 s on 32 vCPUs (AMD EPYC).", "Our DFT code, r²SCAN+rVV10 single point with Bader charges (32 atoms, 256 k-points, spin-polarised): 31 min on 16 vCPUs (Intel Xeon).", "Together these used 26 vCPU-hours."]}}